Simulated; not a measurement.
{"formula": "FeAs", "space_group": "Pnma", "property": "surface energy and work function", "of": {"face": "(1 0 1)", "termination": "As, with Fe2As at 0.65 Å beneath it as cut"}, "method": {"name": "r²SCAN on a slab", "program": "dft", "known_error": "In our r²SCAN tests on four faces of Fe and Ni, work functions were 0.25 to 1.0 eV too low, and Fe's mean surface energy matched measurement; other magnets' are untested."}, "notes": ["Those differ slightly, which adds to the error of any difference between the runs, and can by itself fail a check.", "The slab was started in the crystal's magnetic order, and no other was tried at the face.", "The surface stress is rough: in our test on one face of a metal, it went from 0.8 to 1.9 N/m with the mesh and the thickness.", "The moments are sizes, for each element's outermost atoms, however deep those lie. Each is within a sphere whose radius is about 0.4 of its atom's shortest bond, so a change in that bond at the face changes the value by that alone.", "The cut breaks 21.9 Fe–As (2.44 to 2.51 Å) and 7.3 Fe–Fe (2.82 Å) bonds per nm², for the two new faces together.", "The slab is bare and stoichiometric. A learned potential (PET-OMat) chose its cut and starting positions, from which r²SCAN relaxed it. A reconstruction may have been missed, and no other thickness was tried.", "The remaining notes are on the crystal's structure and ground state.", "r²SCAN can give a metal moments that are too large, or that the real one lacks, and can choose the wrong order."], "structure": {"cell": {"a": 5.531, "b": 3.336, "c": 6.076}, "sites": [["Fe", "4c", 0.0042, 0.25, 0.2044], ["As", "4c", 0.2065, 0.25, 0.5744]], "relaxed_in": "r²SCAN", "starting_structure": "a measured one from the Crystallography Open Database", "slab": {"atoms": 24, "thickness_A": 12.3, "surface_cell": {"a": 3.34, "b": 8.22, "gamma": 90.0}}}, "values": {"surface_energy_J_per_m2": 1.05, "work_function_eV": 4.92, "tensile_surface_stress_averaged_over_directions_N_per_m": 1.1, "outer_atoms_move_out_from_slab_middle_A": {"As": 0.04}, "moment_within_spheres_of_topmost_atoms_μB": {"Fe": 2.67}, "their_moment_within_spheres_in_the_crystal_μB": {"Fe": 2.02}}, "ground_state": {"method": "r²SCAN", "program": "dft", "energy_above_hull_meV_per_atom": 0, "magnetic_order": "antiferromagnetic"}, "run_times": {"this_property": ["The learned potential PET-OMat, first guess at the structure, which DFT may not use (8 atoms): 10 s on 4 vCPUs (AMD EPYC).", "The learned potential PET-OMat, screening and relaxations of candidate slabs, 3 runs (at most 96 atoms): from 27 s (1 face) to 3.5 min (13 faces) on 16 vCPUs (AMD EPYC), summing to 4.7 min.", "r²SCAN relaxation in a fixed cell (24 atoms, 55 k-points, spin-polarised, cell with vacuum, 5 steps): 7 s on one H100 GPU.", "r²SCAN relaxation in a fixed cell, 3 runs (spin-polarised, cell with vacuum): from 81 s (16 atoms, 66 k-points, 5 steps) to 11 min (32 atoms, 42 k-points, 12 steps) on 16 vCPUs (AMD EPYC), summing to 15 min.", "r²SCAN single point, 2 runs (spin-polarised): 6 s (16 atoms, 990 k-points) and 8 s (24 atoms, 119 k-points, cell with vacuum) on one H100 GPU.", "r²SCAN single point, 5 runs (spin-polarised): from 49 s (8 atoms, 1,836 k-points) to 4.6 min (32 atoms, 90 k-points, cell with vacuum) on 16 vCPUs (AMD EPYC), summing to 12 min.", "r²SCAN single point (8 atoms, 1,904 k-points, spin-polarised): 12 min on 4 vCPUs (AMD EPYC 9R45).", "Together these used 9.3 vCPU-hours and 22 s of an H100.", "These runs were for 4 cuts of its faces together."]}}